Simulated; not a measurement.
{"formula": "Sr2MgBiSb", "space_group": "Cmc2_1", "property": "point defect", "of": {"defect": "Li on Sr's site", "site": ["Sr", "4a", 0, 0.0262, 0]}, "method": {"name": "r²SCAN+rVV10 supercell at one k-point, searched from several starting structures in PBEsol, corrected for its size, and set against HSE06's band edges", "program": "VASP 6.6.1, with our DFT code for the band edges and the permittivity, and pydefect 0.10.1 for the correction", "known_error": "Twenty-four acceptors' levels were 0.26 eV from measured ones on average, and mostly too deep; formation energies were 0.5 eV off for Schottky and Frenkel pairs, nearly all in halides, and a like calculation of neutral oxygen vacancies was 0.8 eV off."}, "notes": ["Only the nearest neighbours are listed, so longer bonds may be left out.", "The remaining notes are on the crystal's structure and ground state.", "Without spin–orbit coupling, the gap in r²SCAN+rVV10 of a compound of Pb, Bi or Po can be far wider than the real one, as it is in PbTe and Bi₂Te₃.", "With spin–orbit coupling a gap in r²SCAN+rVV10 is usually too narrow, so it needn't be nearer the real one than the gap without."], "caution": "Some of these results are doubtful; see the notes after them.", "values": {"host_band_gap_eV": 1.18, "stable_charges": [0, -1], "transition_levels": [{"charges": "0/-1", "above_valence_band_eV": 0.03, "below_conduction_band_eV": 1.15, "kind": "shallow acceptor"}], "formation_energy_with_fermi_level_at_valence_band_top_eV": {"0": 1.31, "-1": 1.33}, "formation_energy_with_fermi_level_in_mid_gap_eV": 0.74, "growth_for_these_energies": {"favours_the_defect": "most", "chemical_potentials_from_elements_at_0_K_eV": {"Li": -0.98, "Sr": -1.69}, "in_equilibrium_with": ["solid Sr₂MgBi₂ from OQMD", "solid Sr₁₁Bi₁₀ from the Materials Project", "solid LiSrSb from the Materials Project", "solid SrMg₂Sb₂ from the Materials Project"]}}, "structure": {"cell": {"a": 4.822, "b": 18.128, "c": 7.845}, "sites": [["Sr", "4a", 0, 0.0262, 0], ["Sr", "4a", 0, 0.1993, 0.3149], ["Mg", "4a", 0, 0.4051, 0.1557], ["Bi", "4a", 0, 0.173, 0.7501], ["Sb", "4a", 0, 0.4371, 0.7875]], "relaxed_in": "r²SCAN+rVV10", "starting_structure": "a calculated one from the Open Quantum Materials Database"}, "ground_state": {"method": "r²SCAN+rVV10", "program": "our DFT code", "energy_above_hull_meV_per_atom": 0, "magnetic_order": "none"}, "notes_on_the_results": {"notes": ["Charges from +1 to −1 were calculated, in a supercell of 50 atoms whose images lie 12.2 Å apart. There, at one mean-value k-point, away from Γ, VASP relaxed nine defect structures with PBEsol, and then, with r²SCAN+rVV10, the best at each charge that the defect held. A relaxation stops, often at its first step in the second functional, once it is predicted to gain under 4 meV more in the first or 8 meV in the second, and that gain is counted. One that runs out of steps may have up to 50 meV left. The size correction (after Kumagai and Oba) uses a static permittivity of 14.9 to 15.8 by axis. Of two sites it is on the one that is lowest at a charge of −1, by 0.34 eV in PBEsol. Its other charges were started only there, and on another site its levels may differ.", "Aligned by the mean electrostatic potential, HSE06's valence-band top lies 0.15 eV below r²SCAN+rVV10's, and its conduction-band bottom 0.04 eV above r²SCAN+rVV10's, whose gap is 0.98 eV with the supercell's settings. These values leave out spin–orbit coupling, which narrows the ground state's gap by 0.34 eV. Unless it is said below, a deep level stays put while those edges move, so its depth changes by that edge's shift.", "The level (0/−1) is shallow: no deeper state of its hole was found by a search that began in PBEsol, and a hydrogen-like model with a calculated band mass of 0.44 free-electron masses binds it by roughly 0.025 eV.", "At a charge of −1, it has 1 Bi at 2.99 Å, 4 Sb at 3.23 to 3.48 Å, 4 Mg at 3.44 to 3.57 Å and 1 Sr at 3.77 Å, where Sr had 1 Bi at 3.31 Å, 4 Sb at 3.36 Å, 4 Mg at 3.48 to 3.83 Å and 1 Sr at 3.99 Å."]}, "run_times": {"this_property": ["Our DFT code, r²SCAN single point, 2 runs (10 atoms): 14 s (36 k-points) and 28 s (144 k-points) on 4 vCPUs (AMD EPYC).", "Our DFT code, r²SCAN single point with band energies, 2 runs (10 atoms, 36 k-points): 17 s (bands at 17 k-points) and 34 s (bands at 62 k-points) on 4 vCPUs (AMD EPYC).", "Our DFT code, HSE06 single point with band energies (10 atoms, 48 k-points, bands at 1 k-point): 2.0 min on 16 vCPUs (AMD EPYC).", "Our DFT code, r²SCAN single point with band energies (10 atoms, 48 k-points, bands at 4 k-points): 8 s on 4 vCPUs (AMD EPYC).", "Our DFT code, r²SCAN DFPT Γ-point phonons, permittivity and Born charges with their ground state (10 atoms, 80 k-points, 270-point k-mesh for the density and further k-points of its own for the field's response): 1.7 min on 16 vCPUs (AMD EPYC).", "pydefect, finite-size charge corrections, 8 runs: 2 s each on 4 vCPUs, summing to 16 s.", "Its runs, timed or not, include those on the perfect crystal, and any on an element, but not those behind its hull of competing phases."]}}